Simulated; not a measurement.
{"material": "amorphous Sn₇₆Si₂₄ oxide", "nominal_atomic_percent": {"O": 66.67, "Si": 8.0, "Sn": 25.33}, "how_its_cells_were_made": "The learned potential PET-MAD-S 1.6 cooled 6 melts of about 100 atoms (starting temperature 3500 to 4000 K) at 76 to 89 K/ps, with its pressure corrected to DFT's, to 45% of their starting temperature, and then to 300 K in a few ps. VASP, in r²SCAN+rVV10 without spin, then relaxed each glass's atoms and volume at 0 K. Springs kept the hot anions from pairing. So fast a quench leaves more disorder than a real glass has, and the composition may really crystallise or unmix.", "cell": "Number 3 of 6. One cell's values scatter about the glass's.", "atoms_in_the_cell": {"O": 66, "Si": 8, "Sn": 25}, "structure": {"method": "A learned potential's quench, last relaxed in r²SCAN+rVV10 by our DFT code.", "cubic_cell_side_angstrom": 10.909, "positions_angstrom": {"O": [[7.79, 9.49, 0.48], [4.94, 5.54, 1.37], [3.3, 4.49, 3.7], [0.26, 6.97, 7.66], [2.47, 5.51, 0.91], [5.95, 5.69, 6.23], [6.61, 3.13, 2.33], [3.94, 9.79, 0.02], [0.25, 5.41, 4.0], [9.97, 2.57, 6.75], [9.47, 4.59, 8.8], [0.74, 0.72, 3.1], [1.53, 1.71, 8.32], [4.04, 2.25, 1.6], [2.21, 7.45, 3.73], [6.56, 4.09, 10.82], [5.78, 0.25, 1.46], [2.89, 3.26, 10.41], [2.83, 6.05, 6.25], [7.34, 7.53, 4.93], [10.48, 8.06, 5.12], [7.47, 6.94, 1.6], [1.62, 8.75, 6.52], [4.32, 3.05, 6.09], [9.07, 5.24, 6.19], [9.68, 7.52, 10.12], [3.75, 7.72, 1.46], [3.04, 1.3, 4.34], [10.34, 10.48, 0.49], [4.07, 8.0, 7.44], [8.48, 0.59, 8.02], [9.3, 3.63, 3.7], [1.11, 4.77, 9.57], [1.53, 9.09, 0.95], [8.81, 4.45, 1.02], [1.17, 4.32, 6.94], [1.17, 2.94, 4.69], [10.1, 2.37, 9.96], [6.69, 5.28, 3.72], [3.37, 9.95, 2.69], [7.36, 5.96, 8.37], [3.36, 10.9, 8.12], [1.87, 0.64, 0.19], [0.87, 0.57, 5.77], [5.99, 10.26, 9.02], [5.72, 0.93, 6.84], [0.73, 3.62, 1.18], [10.46, 6.6, 1.78], [10.5, 9.87, 7.17], [8.09, 9.96, 5.61], [7.2, 3.15, 8.37], [9.23, 1.07, 4.46], [4.2, 9.72, 5.44], [1.01, 9.83, 9.3], [4.97, 1.76, 9.69], [6.97, 2.92, 5.56], [9.04, 7.93, 7.06], [4.21, 5.51, 8.81], [5.57, 7.63, 10.03], [7.44, 1.59, 10.52], [9.84, 8.95, 2.63], [2.44, 7.29, 9.68], [6.52, 8.5, 7.18], [5.76, 1.31, 4.21], [4.74, 7.01, 4.28], [8.53, 1.31, 2.0]], "Si": [[1.44, 1.3, 4.43], [3.1, 9.22, 1.29], [0.92, 10.26, 10.83], [1.8, 4.23, 0.13], [10.84, 8.32, 6.66], [6.21, 6.39, 4.72], [5.53, 2.06, 5.66], [7.79, 8.51, 6.14]], "Sn": [[7.45, 4.42, 6.92], [0.21, 7.48, 3.42], [6.75, 1.19, 8.67], [9.95, 0.07, 2.37], [7.79, 2.19, 3.61], [9.37, 0.46, 6.33], [9.32, 6.54, 8.52], [0.13, 3.17, 8.46], [2.74, 4.1, 5.5], [10.42, 4.02, 5.38], [8.42, 3.38, 10.2], [4.92, 9.91, 7.29], [4.28, 0.76, 2.86], [5.92, 9.59, 0.03], [6.89, 5.08, 1.7], [1.47, 10.63, 7.55], [3.25, 7.98, 5.49], [3.98, 6.49, 10.67], [8.97, 8.0, 0.96], [10.35, 4.61, 2.24], [3.55, 6.13, 2.72], [2.1, 6.08, 8.2], [5.59, 6.86, 8.1], [3.03, 1.41, 9.73], [5.78, 2.23, 0.65]]}}, "density": {"method": "The volume that VASP's r²SCAN+rVV10 gave after the learned potential's quench.", "known_error": "It was 4% from the measured density (root mean square) in 45 oxide glasses and dense films.", "g_per_cm3": 5.43}, "thermal_conductivity": {"method": "Calculated by the harmonic theory of Allen and Feldman, in r²SCAN+rVV10 without spin, by our plane-wave PAW DFT code. That relaxed the cell's atoms again at its volume, to 0.003 eV/Å, and found its force constants by perturbation theory, at 500 eV and Γ. They were interpolated to 4×4×4 wavevectors, with the long-ranged forces of the Born charges. A mode's diffusivity sums its couplings to the others by the heat flux, and we gave that sum's delta function a Gaussian's standard deviation of 1.2 meV, which is four spacings of the lower half of the modes. The modes have Bose–Einstein statistics, and the structure is frozen at every temperature. Anharmonicity, the long free paths of sound waves, any electrons' heat and a film's interfaces are left out.", "known_error": "It usually reads low, and it failed its check on films. For about 55 bulk oxide glasses at room temperature, it gave a median 0.8 of the measured value, and 0.65 to 1.1 for eight in ten. About a quarter of those were measured as diffusivities, which we multiplied by our own heat capacities. For 19 oxide and nitride films the median was 0.8 too, but that range was 0.5 to 1.6, and it predicted the changes between one laboratory's films no better than assuming none. In–Zn and In–Ga–Zn oxides read 0.45 to 0.75, and no oxide of Hf or Zr could be checked. Other temperatures are nearly unchecked, and the cold values can be much lower still, as Si₃N₄'s was at 100 K.", "at_300_k_w_per_m_k": 0.675, "along_x_y_and_z_at_300_k_w_per_m_k": [0.686, 0.658, 0.68], "by_temperature_w_per_m_k": {"100 K": 0.389, "150 K": 0.506, "200 K": 0.584, "250 K": 0.637, "300 K": 0.675, "400 K": 0.723, "500 K": 0.749, "600 K": 0.766}}, "dielectric_response": {"method": "Perturbation theory in r²SCAN+rVV10 by our DFT code, on a shifted 2×2×2 mesh, with the ions' part from the harmonic modes at Γ. One soft mode can dominate that part in a cell.", "known_error": "These weren't themselves checked against measurements. In 356 oxide cells both constants were a median 2% above those of a method in VASP, whose static constant erred by about 25% against measured oxides. That one was 1.6 to 1.8 times too high for five of nine films with much La or Zr, and only 0.4 to 0.6 of the four highest measured constants, those of Nb₂O₅, SrTa₂O₆, LaLuO₃ and a bismuth borate.", "electronic_dielectric_constant": 3.67, "static_dielectric_constant": 11.2, "mean_born_charges_e": {"O": -1.93, "Si": 3.45, "Sn": 3.99}}, "run_times": ["r²SCAN+rVV10 relaxation, perturbation theory with a field and Allen–Feldman sums in our DFT code (99 atoms): 604 s on 16 vCPUs (AMD EPYC)."]}